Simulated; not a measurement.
{"formula": "Y4NiS3", "space_group": "P2/c", "property": "electric field gradients and quadrupole couplings", "method": {"name": "r²SCAN", "program": "our DFT code", "known_error": "In our tests on 74 crystals, 83 quadrupole couplings of various elements lay typically 10% from the measured ones, and within 25% four times in five, though small ones can be far off."}, "notes": ["The gradients are for atoms at rest. Vzz is the tensor's principal value of largest size. A coupling is the size of eQVzz/h, for the isotope's tabulated quadrupole moment Q (Stone, IAEA, INDC(NDS)-0833, 2021). A site's number counts its element's sites in the structure's order.", "The gradient at Ni is less sure than the known error says. In our repeats of gradients over 0.3 × 10²¹ V/m² that passed our other checks, our DFT code's and VASP's sizes differed by over a quarter at 17 of 48 sites of Ni and 12 of 44 of Ir, against 4% of all others."], "caution": "Some of these results are doubtful; see the notes after them.", "structure": {"cell": {"a": 6.919, "b": 7.881, "c": 6.707, "beta": 109.27}, "sites": [["Y", "4g", 0.2408, 0.1381, 0.4917], ["Y", "4g", 0.2419, 0.3784, 0.0035], ["Ni", "2e", 0, 0.3806, 0.25], ["S", "2e", 0, 0.8808, 0.25], ["S", "2f", 0.5, 0.1148, 0.25], ["S", "2f", 0.5, 0.6283, 0.25]], "relaxed_in": "r²SCAN", "starting_structure": "a calculated one from the Alexandria database"}, "values": {"sites": {"Y1": {"Vzz_1e21_V_per_m2": -2.54, "asymmetry": 0.78}, "Y2": {"Vzz_1e21_V_per_m2": -2.91, "asymmetry": 0.71}, "Ni": {"Vzz_1e21_V_per_m2": -2.3, "asymmetry": 0.7, "isotope": "61Ni", "quadrupole_coupling_size_MHz": 9.0, "highest_NQR_line_MHz": 4.86}, "S1": {"Vzz_1e21_V_per_m2": 0.9, "asymmetry": 0.27, "Vzz_axis": "at 54° to its shortest bond (to Y)", "isotope": "33S", "quadrupole_coupling_size_MHz": 1.51, "highest_NQR_line_MHz": 0.766}, "S2": {"Vzz_1e21_V_per_m2": -1.27, "asymmetry": 0.06, "Vzz_axis": "towards a neighbouring Y", "isotope": "33S", "quadrupole_coupling_size_MHz": 2.13, "highest_NQR_line_MHz": 1.07}, "S3": {"Vzz_1e21_V_per_m2": 1.38, "asymmetry": 0.88, "Vzz_axis": "towards a neighbouring Y", "isotope": "33S", "quadrupole_coupling_size_MHz": 2.32, "highest_NQR_line_MHz": 1.3}}}, "ground_state": {"method": "r²SCAN", "program": "our DFT code", "energy_above_hull_meV_per_atom": 29, "magnetic_order": "none"}, "notes_on_the_results": {"notes": ["By Löwdin's projections, S1's p orbital along the axis of Vzz holds 1.59 electrons, and the two across it 1.59 each on average; S2's p orbital along the axis of Vzz holds 1.61 electrons, and the two across it 1.59 each on average; S3's p orbital along the axis of Vzz holds 1.57 electrons, and the two across it 1.59 each on average. These counts move charge from anions to cations, so they compare only between sites with like neighbours, and to about 0.03 electron. In our tests an imbalance of under 0.2 electron followed the gradient poorly.", "At Y1, Y2 and Ni, a coarser mesh of k-points may change the gradient by up to a quarter, or by 0.04 × 10²¹ V/m² where it is small.", "Where the asymmetry is near 1, Vzz's sign and axis say little."]}, "run_times": {"this_property": ["Our DFT code, r²SCAN single point with electric field gradients, 2 runs (16 atoms): 19 s (280 k-points) and 37 s (512 k-points) on 16 vCPUs (AMD EPYC).", "Our DFT code, r²SCAN single point (16 atoms, 280 k-points): 27 s on 16 vCPUs (AMD EPYC).", "Together these used 22 vCPU-minutes."]}}